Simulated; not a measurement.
{"property": "charge levels of a point defect", "host": "rutile TiO₂", "formula": "TiO2", "space_group": "P4_2/mnm", "defect": "Ga on a site of Ti", "symbol": "Ga_Ti", "method": "The defects' values and the gaps are calculated by DFT, and not measured. The main ones are the hybrid HSE06's, with r²SCAN's beside them where those were obtained. The program is the DFT code, a plane-wave PAW code, at 420 eV, with one mean-value k-point in each supercell. In every functional the cell is held at r²SCAN's lattice, and the host's sites and the distances between them are r²SCAN's. At each charge r²SCAN relaxed many starts in the small cell (sites, bonds made or broken, spins and random moves), and the best of those in the main cell. HSE06 then relaxed the best few at the charges that might be stable, with further starts where a carrier might settle on one atom. Charged cells have Kumagai and Oba's correction (Phys. Rev. B 89, 195205), by our own code, with the static permittivity. Band edges are the perfect crystal's in the same functional, a hybrid's from a coarse mesh plus r²SCAN's change to a fine one, and they aren't shifted to the measured gap. As a check of the size, r²SCAN's lowest structures were relaxed again in the large cell. There is no spin–orbit coupling, dispersion term or vibrational energy. Each run's spin is collinear and fixed. Open shells with no net spin were tried only on dangling bonds in a covalent crystal, or where some moments had turned over by themselves. Holes on separate anions were mostly tried only with parallel spins, so their net spin is undecided.", "known_error": "Against 60 measured levels of pairs, most of them in Si and none a deep one in an oxide, this method's HSE06 missed by 0.09 eV on average and by at most 0.42, so close levels or spins may be in the wrong order, and 14 of the 60 came out metastable or at or beyond a band's edge. Against 18 measured binding energies HSE06 missed by 0.21 eV on average and by at most 0.74, nearly always binding too strongly. Other functionals' values weren't checked against measurements. Levels in wide-gap oxides and nitrides are probably less sure, since they move with the share of exact exchange. The large cell moved about 95% of r²SCAN's levels and bindings by 0.09 eV or less, though it tends to move a layered host's further. Searching 61 defects again, with three times the random moves, found a lower state in HSE06 for 5 of them, by 0.2 to 0.5 eV, and at 7 of 183 stable charges.", "definitions": "Each charge has the lowest sites, shape and spin that were found for it, so a level may join states on unlike sites. Levels are thermodynamic. Stable charges, structures and unlabelled values are HSE06's. A level at or just beyond an edge is of a localised state, and may lie inside the real gap, above all where HSE06's is too narrow. Another functional's values are for the same charges, from its own valence band, and may lie outside its own gap. They're left out where no such state was obtained in it, or its lowest isn't counted. A state isn't counted if a carrier has over 30% of its weight spread on the far half of the atoms, so shallow, hydrogen-like levels are missing, and such a donor or acceptor shows as charged across the gap. Nor is one in which the host breaks down at an extreme charge, by joining its anions with more holes than the parts bring or by further atoms leaving their sites, though most that have a milder charge's shape do count, as do most pairs with v_O at +2. Such states weren't searched in full. A state's energy is its cell's less the perfect cell's, with its electrons exchanged at the valence band's top and no reservoir for its atoms. Its nearest atoms are in Å from its middle. An atom's moment is the spin in its share of the cell, which can be a neighbour's dangling bond's. A small v is a vacancy.", "notes_with_values_in_HSE06_unless_they_name_another_method": ["Some of these results are doubtful; see the notes after them."], "band_gap_eV": {"HSE06": 3.38, "r2SCAN": 2.22}, "stable_charges_in_HSE06": [1, 0, -1], "charge_transition_levels": [{"transition": "(+1/0)", "above_valence_band_eV": {"HSE06": 0.26}, "below_conduction_band_in_HSE06_eV": 3.12}, {"transition": "(0/-1)", "above_valence_band_eV": {"HSE06": 0.29}, "below_conduction_band_in_HSE06_eV": 3.09}], "states": [{"method": "HSE06", "charge": 1, "stable_for_fermi_levels_eV": [0.0, 0.26], "net_spin_μB": 2, "structure": "One Ga lies on a 6-fold site of Ti, with 6 O at 1.93 to 2.02 Å. Its largest moments, in μB, are 0.87 on O and 0.87 on O.", "energy_eV": {"HSE06": -1278.594}, "of_which_Kumagai_Oba_correction_eV": -0.059, "nearest_atoms": ["Ga 0.00 0.00 0.00", "O -0.91 0.90 -1.45", "O 0.90 -0.92 -1.45", "O 1.39 1.39 0.10", "O -1.39 -1.39 0.09", "O 0.91 -0.92 1.56", "O -0.91 0.91 1.56"], "next_state_found": {"method": "HSE06", "higher_by_eV": {"HSE06": 0.12}, "net_spin_μB": 2, "structure": "One Ga lies on a 6-fold site of Ti, with 6 O at 1.97 to 2.00 Å. Its largest moments, in μB, are 0.86 on O and 0.86 on O."}}, {"method": "HSE06", "charge": 0, "stable_for_fermi_levels_eV": [0.26, 0.29], "net_spin_μB": 1, "structure": "One Ga lies on a 6-fold site of Ti, with 6 O at 1.93 to 2.04 Å. Its largest moments, in μB, are 0.89 on O.", "energy_eV": {"HSE06": -1278.335}, "of_which_Kumagai_Oba_correction_eV": 0, "nearest_atoms": ["Ga 0.00 0.00 0.00", "O -0.87 0.87 -1.49", "O -0.86 0.86 1.53", "O 0.94 -0.95 -1.47", "O 1.46 1.35 0.04", "O -1.35 -1.46 0.04", "O 0.96 -0.97 1.51"], "next_state_found": {"method": "HSE06", "higher_by_eV": {"HSE06": 0.1}, "net_spin_μB": 1, "structure": "One Ga lies on a 6-fold site of Ti, with 6 O at 1.92 to 2.04 Å. Its largest moments, in μB, are 0.89 on O."}}, {"method": "HSE06", "charge": -1, "stable_for_fermi_levels_eV": [0.29, 3.38], "net_spin_μB": 0, "structure": "One Ga lies on a 6-fold site of Ti, with 6 O at 1.97 to 2.01 Å.", "energy_eV": {"HSE06": -1278.041}, "of_which_Kumagai_Oba_correction_eV": 0.023, "nearest_atoms": ["Ga 0.00 0.00 0.00", "O 0.90 -0.91 -1.50", "O -0.91 0.91 1.50", "O 0.91 -0.91 1.50", "O -0.91 0.91 -1.50", "O 1.42 1.42 0.00", "O -1.42 -1.42 0.00"]}], "search": {"charges_tried": [-3, -2, -1, 0, 1, 2], "r2SCAN_relaxations_in_the_small_cell": 176, "r2SCAN_relaxations_in_the_main_cell": 12, "HSE06_relaxations": 15}, "host_crystal": {"lattice": "relaxed in r²SCAN", "primitive_cell_Å": ["0.0000 0.0000 2.9535", "4.5969 0.0000 0.0000", "0.0000 4.5969 0.0000"], "atoms_Å": ["Ti 0.0000 0.0000 0.0000", "Ti 2.2985 2.2985 1.4767", "O 1.4004 1.4004 0.0000", "O 3.1965 3.1965 0.0000", "O 0.8980 3.6989 1.4767", "O 3.6989 0.8980 1.4767"], "static_permittivity_in_r2SCAN_xx_yy_zz": ["taken as 300, since a polar vibration is very soft", "taken as 300, since a polar vibration is very soft", "taken as 300, since a polar vibration is very soft"], "supercells": {"small": {"atoms": 78, "nearest_image_Å": 9.7}, "main": {"atoms": 144, "nearest_image_Å": 12.8, "matrix": [[3, 0, 2], [-3, 2, 0], [-3, 0, 2]], "k_point": [0.23, -0.23, 0.25]}, "large": {"atoms": 324, "nearest_image_Å": 16.4}}}, "notes_on_the_results": {"notes_with_values_in_HSE06_unless_they_name_another_method": ["This host has a very soft polar vibration, so its defects' energies depend more than most on the cell and the lattice.", "In HSE06 the host traps a hole by itself, 0.20 eV from the band's edge, so a further one that a defect holds no more than 0.05 eV deeper isn't counted.", "In HSE06 the host traps an electron by itself, 0.10 eV from the band's edge, so a further one that a defect holds no more than 0.05 eV deeper isn't counted."]}, "run_times": ["search of many r²SCAN relaxations, four at a time, in the small cell, 6 runs (78 atoms): 298 to 664 s each on 16 vCPUs (AMD EPYC).", "r²SCAN relaxation, in the main cell, 13 runs: 44 to 353 s each on 8 vCPUs (AMD EPYC).", "HSE06 band edges, in the primitive cell (6 atoms): 9 s on 32 vCPUs (AMD EPYC).", "r²SCAN band edges, in the primitive cell, 2 runs (6 atoms): 6 to 11 s each on 32 vCPUs (AMD EPYC).", "HSE06 relaxation, in the main cell, 16 runs: 6 to 19 s each on one H100.", "r²SCAN relaxation, in the large cell: 66 s on 32 vCPUs (AMD EPYC).", "r²SCAN relaxation, in the large cell: 7 s on one H100."]}